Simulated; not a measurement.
{"series": "on bare monoclinic ZrO₂(-111): Hf(NMe₂)₄ loses one NMe₂ after another, the first as it arrives from the gas", "what_changes": "the number of ligands already lost", "about": "These values are gathered from the members' own records, and the series may have further members that aren't given here. A pair of members is compared in the methods that have both. The methods disagree on it if two put it in opposite orders, each by more than any stated margin, and it's otherwise too close to tell if one is within that margin. Signs are counted likewise. A percentage is null where the mean size is within the margin. Agreement between methods doesn't show that they're right.", "quantities": [{"quantity": "the barrier from the lowest earlier minimum on the surface to the saddle, in eV", "methods_and_checks": [{"for": ["0"], "about": "Plane-wave PAW DFT on slabs in the DFT code, with no zero-point terms. A learned potential proposed the structures, r²SCAN+rVV10 converged them, and any other method is a single point on those. This sort of step missed our check against measurements. Against 2 measured activation energies of water's and methanol's sticking on Si(001), with zero-point terms added, r²SCAN+rVV10 was off by 0.45 eV on average (123% of their mean size), and too low in each. On the same structures the error was 0.27 eV (74%) in HSE06-D3(BJ), 0.33 eV (92%) in rev-vdW-DF2, 0.15 eV (40%) in RPBE. An apparent activation energy of sticking is only a rough measure of the saddle's energy from the gas. No precursor was checked. RPBE has no dispersion term, so can put a state that dispersion binds, as it does a large adsorbed molecule, far too high. The methods' agreement is therefore also counted without it."}, {"for": ["1"], "about": "Plane-wave PAW DFT on slabs in the DFT code, with no zero-point terms. A learned potential proposed the structures, r²SCAN+rVV10 converged them, and any other method is a single point on those. This sort of step hasn't been checked against measurements. Where 17 of our saddles' energies from the gas were set against experiments, mostly for small molecules on silicon and metals, r²SCAN+rVV10 was off by 0.38 eV on average (70% of their mean size), and too low in 16. On the same structures the error was 0.30 eV (55%) in rev-vdW-DF2, 0.28 eV (51%) in RPBE. RPBE has no dispersion term, so can put a state that dispersion binds, as it does a large adsorbed molecule, far too high. The methods' agreement is therefore also counted without it."}], "members": [{"member": "0", "note": "Its own record lists a doubt.", "r²SCAN+rVV10": 0.84, "HSE06-D3(BJ)": 0.89, "rev-vdW-DF2": 0.82, "RPBE": 1.1, "ωB97M-V": 0.91}, {"member": "1", "r²SCAN+rVV10": 1.5, "HSE06-D3(BJ)": 1.47, "rev-vdW-DF2": 1.5, "RPBE": 1.95, "ωB97M-V": 1.56}], "agreement": {"margin": 0.03, "all methods but RPBE": {"on_each_member's_sign": {"agree": 2, "disagree": 0}, "on_each_pair's_order": {"agree": 1, "disagree": 0}}, "all methods": {"on_each_member's_sign": {"agree": 2, "disagree": 0}, "on_each_pair's_order": {"agree": 1, "disagree": 0}}, "HSE06-D3(BJ) against r²SCAN+rVV10": {"on_each_member's_sign": {"agree": 2, "disagree": 0}, "on_each_pair's_order": {"agree": 1, "disagree": 0}, "mean_difference": 0.01, "mean_absolute_difference_as_percent_of_the_mean_size": 3.4, "mean_absolute_difference_in_changes_between_members_as_percent_of_their_mean_size": 12.1}, "rev-vdW-DF2 against r²SCAN+rVV10": {"on_each_member's_sign": {"agree": 2, "disagree": 0}, "on_each_pair's_order": {"agree": 1, "disagree": 0}, "mean_difference": -0.01, "mean_absolute_difference_as_percent_of_the_mean_size": 0.9, "mean_absolute_difference_in_changes_between_members_as_percent_of_their_mean_size": 3.0}, "ωB97M-V against r²SCAN+rVV10": {"on_each_member's_sign": {"agree": 2, "disagree": 0}, "on_each_pair's_order": {"agree": 1, "disagree": 0}, "mean_difference": 0.065, "mean_absolute_difference_as_percent_of_the_mean_size": 5.6, "mean_absolute_difference_in_changes_between_members_as_percent_of_their_mean_size": 1.5}, "RPBE against r²SCAN+rVV10": {"on_each_member's_sign": {"agree": 2, "disagree": 0}, "on_each_pair's_order": {"agree": 1, "disagree": 0}, "mean_difference": 0.355, "mean_absolute_difference_as_percent_of_the_mean_size": 30.3, "mean_absolute_difference_in_changes_between_members_as_percent_of_their_mean_size": 28.8}}}, {"quantity": "the largest rise on the whole way from the reactants to the products, any desorption included, in eV", "methods_and_checks": [{"for": ["0"], "about": "Plane-wave PAW DFT on slabs in the DFT code, with no zero-point terms. A learned potential proposed the structures, r²SCAN+rVV10 converged them, and any other method is a single point on those. This sort of step missed our check against measurements. Against 2 measured activation energies of water's and methanol's sticking on Si(001), with zero-point terms added, r²SCAN+rVV10 was off by 0.45 eV on average (123% of their mean size), and too low in each. On the same structures the error was 0.27 eV (74%) in HSE06-D3(BJ), 0.33 eV (92%) in rev-vdW-DF2, 0.15 eV (40%) in RPBE. An apparent activation energy of sticking is only a rough measure of the saddle's energy from the gas. No precursor was checked. RPBE has no dispersion term, so can put a state that dispersion binds, as it does a large adsorbed molecule, far too high. The methods' agreement is therefore also counted without it."}, {"for": ["1"], "about": "Plane-wave PAW DFT on slabs in the DFT code, with no zero-point terms. A learned potential proposed the structures, r²SCAN+rVV10 converged them, and any other method is a single point on those. This sort of step hasn't been checked against measurements. Where 17 of our saddles' energies from the gas were set against experiments, mostly for small molecules on silicon and metals, r²SCAN+rVV10 was off by 0.38 eV on average (70% of their mean size), and too low in 16. On the same structures the error was 0.30 eV (55%) in rev-vdW-DF2, 0.28 eV (51%) in RPBE. RPBE has no dispersion term, so can put a state that dispersion binds, as it does a large adsorbed molecule, far too high. The methods' agreement is therefore also counted without it."}], "members": [{"member": "0", "note": "Its own record lists a doubt.", "r²SCAN+rVV10": 0.84, "HSE06-D3(BJ)": 0.89, "rev-vdW-DF2": 0.82, "RPBE": 1.1, "ωB97M-V": 0.91}, {"member": "1", "r²SCAN+rVV10": 1.5, "HSE06-D3(BJ)": 1.47, "rev-vdW-DF2": 1.5, "RPBE": 1.95, "ωB97M-V": 1.56}], "agreement": {"margin": 0.03, "all methods but RPBE": {"on_each_member's_sign": {"agree": 2, "disagree": 0}, "on_each_pair's_order": {"agree": 1, "disagree": 0}}, "all methods": {"on_each_member's_sign": {"agree": 2, "disagree": 0}, "on_each_pair's_order": {"agree": 1, "disagree": 0}}, "HSE06-D3(BJ) against r²SCAN+rVV10": {"on_each_member's_sign": {"agree": 2, "disagree": 0}, "on_each_pair's_order": {"agree": 1, "disagree": 0}, "mean_difference": 0.01, "mean_absolute_difference_as_percent_of_the_mean_size": 3.4, "mean_absolute_difference_in_changes_between_members_as_percent_of_their_mean_size": 12.1}, "rev-vdW-DF2 against r²SCAN+rVV10": {"on_each_member's_sign": {"agree": 2, "disagree": 0}, "on_each_pair's_order": {"agree": 1, "disagree": 0}, "mean_difference": -0.01, "mean_absolute_difference_as_percent_of_the_mean_size": 0.9, "mean_absolute_difference_in_changes_between_members_as_percent_of_their_mean_size": 3.0}, "ωB97M-V against r²SCAN+rVV10": {"on_each_member's_sign": {"agree": 2, "disagree": 0}, "on_each_pair's_order": {"agree": 1, "disagree": 0}, "mean_difference": 0.065, "mean_absolute_difference_as_percent_of_the_mean_size": 5.6, "mean_absolute_difference_in_changes_between_members_as_percent_of_their_mean_size": 1.5}, "RPBE against r²SCAN+rVV10": {"on_each_member's_sign": {"agree": 2, "disagree": 0}, "on_each_pair's_order": {"agree": 1, "disagree": 0}, "mean_difference": 0.355, "mean_absolute_difference_as_percent_of_the_mean_size": 30.3, "mean_absolute_difference_in_changes_between_members_as_percent_of_their_mean_size": 28.8}}}, {"quantity": "the reaction energy, in eV", "methods_and_checks": [{"for": ["0"], "about": "Plane-wave PAW DFT on slabs in the DFT code, with no zero-point terms. A learned potential proposed the structures, r²SCAN+rVV10 converged them, and any other method is a single point on those. This sort of step missed our check against measurements. Against 2 measured activation energies of water's and methanol's sticking on Si(001), with zero-point terms added, r²SCAN+rVV10 was off by 0.45 eV on average (123% of their mean size), and too low in each. On the same structures the error was 0.27 eV (74%) in HSE06-D3(BJ), 0.33 eV (92%) in rev-vdW-DF2, 0.15 eV (40%) in RPBE. An apparent activation energy of sticking is only a rough measure of the saddle's energy from the gas. No precursor was checked. RPBE has no dispersion term, so can put a state that dispersion binds, as it does a large adsorbed molecule, far too high. The methods' agreement is therefore also counted without it."}, {"for": ["1"], "about": "Plane-wave PAW DFT on slabs in the DFT code, with no zero-point terms. A learned potential proposed the structures, r²SCAN+rVV10 converged them, and any other method is a single point on those. This sort of step hasn't been checked against measurements. Where 17 of our saddles' energies from the gas were set against experiments, mostly for small molecules on silicon and metals, r²SCAN+rVV10 was off by 0.38 eV on average (70% of their mean size), and too low in 16. On the same structures the error was 0.30 eV (55%) in rev-vdW-DF2, 0.28 eV (51%) in RPBE. RPBE has no dispersion term, so can put a state that dispersion binds, as it does a large adsorbed molecule, far too high. The methods' agreement is therefore also counted without it."}], "members": [{"member": "0", "note": "Its own record lists a doubt.", "r²SCAN+rVV10": -4.01, "HSE06-D3(BJ)": -4.36, "rev-vdW-DF2": -3.37, "RPBE": -0.4, "ωB97M-V": -4.33}, {"member": "1", "r²SCAN+rVV10": 1.26, "HSE06-D3(BJ)": 1.22, "rev-vdW-DF2": 1.28, "RPBE": 1.7, "ωB97M-V": 1.36}], "agreement": {"margin": 0.03, "all methods but RPBE": {"on_each_member's_sign": {"agree": 2, "disagree": 0}, "on_each_pair's_order": {"agree": 1, "disagree": 0}}, "all methods": {"on_each_member's_sign": {"agree": 2, "disagree": 0}, "on_each_pair's_order": {"agree": 1, "disagree": 0}}, "HSE06-D3(BJ) against r²SCAN+rVV10": {"on_each_member's_sign": {"agree": 2, "disagree": 0}, "on_each_pair's_order": {"agree": 1, "disagree": 0}, "mean_difference": -0.195, "mean_absolute_difference_as_percent_of_the_mean_size": 7.4, "mean_absolute_difference_in_changes_between_members_as_percent_of_their_mean_size": 5.9}, "rev-vdW-DF2 against r²SCAN+rVV10": {"on_each_member's_sign": {"agree": 2, "disagree": 0}, "on_each_pair's_order": {"agree": 1, "disagree": 0}, "mean_difference": 0.33, "mean_absolute_difference_as_percent_of_the_mean_size": 12.5, "mean_absolute_difference_in_changes_between_members_as_percent_of_their_mean_size": 11.8}, "ωB97M-V against r²SCAN+rVV10": {"on_each_member's_sign": {"agree": 2, "disagree": 0}, "on_each_pair's_order": {"agree": 1, "disagree": 0}, "mean_difference": -0.11, "mean_absolute_difference_as_percent_of_the_mean_size": 8.0, "mean_absolute_difference_in_changes_between_members_as_percent_of_their_mean_size": 8.0}, "RPBE against r²SCAN+rVV10": {"on_each_member's_sign": {"agree": 2, "disagree": 0}, "on_each_pair's_order": {"agree": 1, "disagree": 0}, "mean_difference": 2.02, "mean_absolute_difference_as_percent_of_the_mean_size": 76.9, "mean_absolute_difference_in_changes_between_members_as_percent_of_their_mean_size": 60.2}}}]}